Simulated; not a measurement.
{"formula": "NpO2Br2", "space_group": "I4/mmm", "property": "magnetic ground state among collinear orders", "method": {"name": "r²SCAN+rVV10", "program": "dft", "known_error": "On compounds of Ce, Yb and the actinides in our tests, it told rightly whether a magnet has a net moment or is an antiferromagnet in 29 of 41, and gave moments to 30 of 43 that have no magnetic order."}, "notes": ["The moments are spins alone, and a site's is that within a sphere whose radius is about 0.4 of its atom's shortest bond.", "The values with spin–orbit coupling rest on a further run, with no atom moved and the spins started along c. All the others leave it out. A small change in an actinide's spin doesn't show that the coupling matters little.", "A partly filled 5f shell has several states in r²SCAN, and a calculation can end in one that is up to 0.1 eV per atom above the lowest, with another gap and another ranking of the magnetic orders.", "The moments on neptunium are the spins alone, without the orbital moment, which opposes the spin and is usually as large or larger. The real moments on neptunium, and their order, may be quite different, or they may vanish.", "The fillings of the 5f orbitals in these states weren't compared, so some of the difference between them may not be a coupling of the spins.", "r²SCAN puts the filled 5f levels of neptunium too high and the empty ones too low, so the real gap may be much wider than r²SCAN's, as it was by 1.5 to 2 eV in our tests of three dioxides.", "With spin–orbit coupling a gap in r²SCAN+rVV10 is usually too narrow, so it needn't be nearer the real one than the gap without."], "caution": "Some of these results are doubtful; see the notes after them.", "structure": {"cell": {"a": 4.066, "c": 15.565}, "sites": [["Np", "2a", 0, 0, 0], ["O", "4c", 0, 0.5, 0], ["Br", "4e", 0, 0, 0.1691]], "relaxed_in": "r²SCAN+rVV10", "starting_structure": "a guess, made by putting other elements into another crystal's structure, and relaxing or resizing it with learned potentials"}, "values": {"magnetic_order": "antiferromagnetic", "kind_of_order_is_decided_in_this_method": true, "net_moment_μB_per_formula_unit": 0.0, "site_moments_μB": {"Np": [1.14, -1.14], "Br": [0.07, -0.07]}, "with_spin_orbit": {"sizes_of_spin_moments_μB": {"Np": 1.04}}, "without_it_on_the_same_k_points": {"sizes_of_spin_moments_μB": {"Np": 1.14}}, "list_of_orders": [{"order": "the ground state's order (spins opposed in all of the Np–Np pairs at 4.07 Å and half at 8.29 Å)", "energy_meV_per_magnetic_atom": -21}, {"order": "spins opposed in half of the Np–Np pairs at 4.07 Å and half at 8.29 Å", "energy_meV_per_magnetic_atom": -10.7}, {"order": "parallel spins", "energy_meV_per_magnetic_atom": 0}, {"order": "spins opposed in none of the Np–Np pairs at 4.07 Å and all at 8.29 Å", "energy_meV_per_magnetic_atom": 0.1}]}, "ground_state": {"method": "r²SCAN+rVV10", "program": "dft", "energy_above_hull_meV_per_atom": 126}, "notes_on_the_results": {"notes": ["By their coarse meshes of k-points, the list's energies can be several meV off.", "Spins are opposed in all of the Np–Np pairs at 4.07 Å and in none at 5.75 Å. The spins form alternating (110) layers, 2.9 Å apart. The pairs that O bridges at over 140° are Np–O–Np at 4.07 Å (180°), all opposed.", "This is the lowest state found from five collinear starts. The list's distances and energies, per Np, are from rougher runs with fewer k-points, on the structure relaxed from parallel spins. With the two compared states relaxed and with the full k-points, this state lies 21 meV per Np below parallel spins. The list leaves out the state without moments, which lies at +682."]}}